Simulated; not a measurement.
{"formula": "Sr2Mg4AgAu3", "space_group": "P-4m2", "property": "orbital make-up of the electronic states", "method": {"name": "r²SCAN, with Löwdin's projections of the states", "program": "our DFT code", "known_error": "In our tests on 61 crystals, our DFT code and VASP agreed within 0.05 eV on a centre and 1 point on a share nine times in ten, but another choice of orbitals often changes a share by 10 to 60% of itself, and typically moves a centre by 0.1 eV, or by 0.3 for an early metal's d and 0.7 for a metal's p."}, "notes": ["Our DFT code projects the states on free atoms' orbitals, made orthogonal by Löwdin's method, and our own script averages over energy, so counts and shares are approximate.", "A shell's centre is the mean energy of the middle 80% of its filled states, over all its element's atoms, and its marks are the means around their 10% and 90% points. Its count includes its share of the bonds, so a formally empty shell has one too.", "Energies are from the Fermi level, and states are counted down to −12 eV. A shell may have gaps between its marks, so its centre is a mean and needn't be a level. Weight in a distant band can pull a mark far out, and the centre too.", "Densities of states are of both spins, and are converged to about 5%, except beside narrow peaks and in dips. Those at the Fermi level are averaged over about 0.1 eV, so beside a steep edge they take in its tail.", "The empty d shell of Sr is projected on for the shares, and not for the counts.", "The d shell of Sr is wide enough to take in part of the neighbours' states, so its weight at the Fermi level can be too high.", "These states are calculated without spin–orbit coupling, which would split Au 5d."], "caution": "Some of these results are doubtful; see the notes after them.", "values": {"filled_shells": {"Ag 4d": {"electrons_per_atom": 9.9, "centre_eV": -5.38, "lower_mark_eV": -5.9, "upper_mark_eV": -4.6}, "Au 5d": {"electrons_per_atom": 9.9, "centre_eV": -4.89, "lower_mark_eV": -5.4, "upper_mark_eV": -4.5}}, "states_at_the_fermi_level_per_eV_per_atom": 0.47, "mean_states_per_eV_per_atom_in_ranges_from_the_fermi_level": {"−1.5 to 0 eV": 0.33, "−0.3 to 0 eV": 0.43, "0 to 0.3 eV": 0.51, "0 to 1.5 eV": 0.52}, "shares_at_the_fermi_level_percent": {"Sr 4d": 29, "Au 5d": 3, "Ag 4d": 1, "the rest": 68}, "states_at_the_fermi_level_per_eV_per_atom_of_its_element": {"Sr 4d": 0.68, "Ag 4d": 0.025, "Au 5d": 0.041}}, "structure": {"cell": {"a": 4.701, "c": 10.888}, "sites": [["Sr", "2g", 0, 0.5, 0.2598], ["Mg", "1a", 0, 0, 0], ["Mg", "1b", 0.5, 0.5, 0], ["Mg", "2g", 0, 0.5, 0.6215], ["Ag", "1c", 0.5, 0.5, 0.5], ["Au", "1d", 0, 0, 0.5], ["Au", "2g", 0, 0.5, 0.8666]], "relaxed_in": "r²SCAN", "starting_structure": "a calculated one from the Alexandria database"}, "ground_state": {"method": "r²SCAN", "program": "our DFT code", "energy_above_hull_meV_per_atom": 46, "magnetic_order": "none"}, "notes_on_the_results": {"notes": ["Within 1.5 eV of the Fermi level the density of states, per eV and atom and averaged over about 0.1 eV, is highest (0.66) at +0.50 eV. Within 1.5 eV of the Fermi level it is lowest (0.23) at −1.30 eV.", "The rest of the states lies in shells that aren't named, such as most elements' outer s, or in no orbital, as between the atoms. At the Fermi level it is so large that the named shells are a poor description. Most metals' empty p shells aren't projected on, so their neighbours' counts and shares take in part of that weight."]}, "run_times": {"this_property": ["Our DFT code, r²SCAN single point with density of states, 2 runs (10 atoms, 256 k-points, 1,176-point k-mesh for the density of states): 34 to 38 s each on 16 vCPUs (AMD EPYC).", "Of these, the runs added for the analysis of the shells (methods run: r²SCAN) used 10 vCPU-minutes.", "Of these, the runs added for the analysis of the Fermi level (methods run: r²SCAN) used 9.1 vCPU-minutes.", "A calculation may also rest on runs that weren't added for it."]}}